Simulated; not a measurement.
{"formula": "Sr2NiTiO6", "space_group": "Fm-3m", "property": "effective masses", "method": {"name": "r²SCAN+U without spin–orbit coupling or phonons, as the bare bands' conductivity masses, averaged over each edge's carriers at 300 K", "program": "The DFT code and BoltzTraP2 26.3.1", "known_error": "We have no test on the edges of a gap that may lie between d levels, whose masses depend strongly on the functional and the U."}, "notes": ["The distance to the next band is the least at one k-point, among the states within 0.1 eV of the edge.", "The remaining notes are on the crystal's structure and ground state.", "In a compound of low-spin Fe, Co or Ni without moments, the gap in r²SCAN+U can be too wide as well as too narrow."], "caution": "Some of these results are doubtful; see the notes after them.", "structure": {"cell": {"a": 7.644}, "sites": [["Sr", "8c", 0.25, 0.25, 0.25], ["Ni", "4a", 0, 0, 0], ["Ti", "4b", 0.5, 0.5, 0.5], ["O", "24e", 0.2453, 0, 0]], "relaxed_in": "r²SCAN+U (U = 2.4 eV on Ni and 1.4 eV on Ti)", "starting_structure": "a calculated one from the Alexandria database"}, "values": {"electron_mass_mₑ": 0.42, "electron_density_of_states_mass_mₑ": 4.1, "effective_density_of_conduction_states_at_300_K_per_cm3": 2.1e+20, "conduction_bottom_at": "Γ", "distance_to_the_next_conduction_band_eV": 0.0, "hole_mass_mₑ": 1.8, "hole_density_of_states_mass_mₑ": 5.2, "effective_density_of_valence_states_at_300_K_per_cm3": 3e+20, "valence_top_at": "Γ", "distance_to_the_next_valence_band_eV": 0.0}, "ground_state": {"method": "r²SCAN+U", "program": "dft", "energy_above_hull_meV_per_atom": 68, "magnetic_order": "none"}, "notes_on_the_results": {"notes": ["Two bands meet at the conduction bottom, to within 5 meV.", "Three bands meet at the valence top, to within 5 meV.", "The gap of these bands, 0.55 eV, is well under HSE06's with spin–orbit coupling, 1.61, but HSE06 can overstate the gaps of such compounds, so either may be the nearer."]}, "run_times": {"this_property": ["r²SCAN+U single point with band energies, 3 runs (10 atoms, 7×7×7 k-mesh): from 8 s (bands at 1 k-point) to 15 s (bands at 111 k-points) on 4 vCPUs (AMD EPYC), summing to 33 s.", "r²SCAN+U single point with band energies, 4 runs (10 atoms, 7×7×7 k-mesh): from 9 s (bands at 236 k-points) to 15 s (bands at 320 k-points) on 16 vCPUs (AMD EPYC), summing to 45 s.", "BoltzTraP2, band interpolation and Boltzmann transport (10 atoms, 8 bands, 594 irreducible k-points): 25 s on 4 vCPUs (AMD EPYC).", "Together these used 16 vCPU-minutes."]}}